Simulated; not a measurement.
{"title": "Later ligand exchange, on amorphous SiO₂ with 4.1 OH per nm²: first HfCl₄ binds at O–H and loses Cl as HCl; and in this step the grafted group loses Cl as HCl to another O–H", "sort": "later ligand exchange", "process": "Steps of this sort occur in a precursor's half-cycle of atomic layer deposition. These molecules and this surface are one of many combinations that were calculated for comparison, and need not be a working process.", "equation": "O–H* + O–HfCl₃* → (O)₂HfCl₂* + HCl", "notation": "A star marks what is bound to the surface. The atoms before a grafted atom count the surface's hydrogens that its ligands have taken, and it may be bonded to more.", "surface": "amorphous SiO₂ with 4.1 OH per nm², carrying the product of O–H* + HfCl₄ → O–HfCl₃* + HCl. Its Hf atom is bonded to one O and one OH of the face's own", "molecules": ["HfCl₄, hafnium tetrachloride", "HCl, hydrogen chloride"], "series": [{"series": "on several surfaces: first HfCl₄ binds at X–H and loses Cl as HCl; and in this step the grafted group loses Cl as HCl to another X–H", "what_changes": "the surface", "here": "amorphous SiO₂ with 4.1 OH per nm²"}, {"series": "on amorphous SiO₂ with 4.1 OH per nm²: first MCl₄ binds at O–H and loses Cl as HCl; and in this step the grafted group loses Cl as HCl to another O–H", "what_changes": "the central atom M", "here": "Hf"}, {"series": "on amorphous SiO₂ with 4.1 OH per nm²: first HfL₄ binds at O–H and loses L as HL; and in this step the grafted group loses L as HL to another O–H", "what_changes": "the ligand L", "here": "Cl"}, {"series": "on amorphous SiO₂ with 4.1 OH per nm²: HfCl₄ loses one Cl after another, the first as it arrives from the gas", "what_changes": "the number of ligands already lost", "here": 1}], "method": {"slab": "The slab was cut from a glass that the learned potential PET-MAD-S 1.6 quenched from the melt, and that r²SCAN+rVV10 relaxed to zero stress. Its lower part is held, and the cut bonds there are capped with H or OH. That potential chose which silanols to condense, and annealed the top, and r²SCAN+rVV10 then chose among several forms. This is one patch of 1.5 nm² of one glass, whose sites differ from each other and from other patches'. It has strained small rings, and hollows about 5 Å deep. The first exchange was kept to silanols with another Si's within 3.2 Å, so that a second is in reach. For this record DFT relaxed all but the 34 held atoms of the slab's 104 (HfSi₂₉H₁₁O₆₀Cl₃), in a periodic cell of 12.05 by 12.04 Å at 91° (1.45 nm²) that is 25 Å high.", "dft": "Plane-wave PAW DFT in our DFT code, with a cutoff of 540 eV (around which the plane waves fade out), the Γ point alone, Gaussian smearing of 0.01 eV and a dipole correction. Each gas is one molecule in a box, at the same cutoff. Structures were converged on r²SCAN+rVV10's own forces, to 0.03 eV/Å unless a doubt says otherwise, by our optimiser, in which a learned potential only chooses the next point. Each energy is then a single point with a search for lower electronic states, magnetic ones included. The values in HSE06-D3(BJ), rev-vdW-DF2, RPBE and ωB97M-V are such single points on r²SCAN+rVV10's structures, and not those methods' own minima or saddles. RPBE has no dispersion term, so can put a state that dispersion binds, as it does a large adsorbed molecule, far too high.", "search": "Paths were searched with the potential PET-MAD (PET-MAD-S 1.6, learned from r²SCAN without spin), with D3(BJ) added. From 15 choices of reacting atoms it relaxed 203 poses with the bonds half made, tried to climb from 32 of them to saddles, and drove the bonds from 20 other starts, and found 30 paths, repeats included. The choices were of these sorts: at an OH bonded to one Hf and one Si, with that group's own hydrogen; at an OH bonded to one Si, with that group's own hydrogen; at an OH bonded to one Hf and one Si, with the proton of a neighbour, an OH bonded to one Si. A second learned potential made 177 further searches for saddles. The path that is given began as the second potential's proposal. 9 of the lowest paths were then tried in DFT. The record gives one that runs downhill from the gas if there is one, and otherwise the lowest, preferring those without side reactions. Each saddle has a negative curvature in DFT, and was followed down on both sides. A lower path, or another reaction altogether, may exist.", "zero_point_terms": "They are harmonic, from the vibrations of 10 atoms at and around the reacting bonds, with all the others held. Each is for r²SCAN+rVV10's own states, and needn't suit a method whose value is between others.", "warnings": "The optimiser's points go through the program's interface for dynamics, which can warn of a trajectory's energy whenever the search jumps to an unrelated structure. A real change of electronic state at a given structure shows against its single point, and is then listed as a doubt."}, "known_errors": ["This sort of step missed our check against measurements. Against 4 measured apparent activation energies, of silanes with silica's OH and of water with Al–CH₃, with zero-point terms added, r²SCAN+rVV10 was off by 0.27 eV on average (31% of their mean size), and too low in 2. On the same structures the error was 0.26 eV (30%) in HSE06-D3(BJ), 0.28 eV (33%) in rev-vdW-DF2, 0.48 eV (56%) in RPBE. Of 5 differences over 0.3 eV between those cases, r²SCAN+rVV10 had the right sign in 3, and was off by 0.45 eV (55%) on average. One reference was measured in supercritical CO₂, and one is our slope through two measured rates. No barrier of a metal precursor, or on a nitride, was checked. As a rough test of energies, one molecule's ligand exchanges in r²SCAN+rVV10 released this share of a whole cycle's measured heat, which includes the film's condensation: 72% for Al₂O₃.", "In 97 random steps of this kind, searched with one potential, a second search with twice the tries found a path more than 0.1 eV lower, or one with no barrier, in 16, where barriers averaged 0.9 eV. Three slower ones hadn't ended, and neither search can find a mechanism that wasn't among its routes.", "On our structures, mostly of non-metals, VASP's single points repeated 133 of r²SCAN+rVV10's barriers to 0.008 eV on average (1% of their mean size), and 159 reaction energies to 0.012 eV (1%). A finer k-mesh moved such values by under 0.01 eV on average (under 1%), and by 0.17 eV at most.", "Energies are electronic ones, extrapolated to no smearing, with no zero-point, thermal or entropy terms and no spin–orbit coupling. They hold for this slab and coverage, and the slab's size wasn't varied for this case."], "doubts": ["Some of these results are doubtful; see the notes after them."], "reacting_bonds": {"site_and_mechanism": "at an OH bonded to one Hf and one Si, with the proton of a neighbour, an OH bonded to one Si", "bonds_to_form": ["H95–Cl103"], "bonds_to_break": ["O94–H95"], "pairs_that_the_search_drew_together": ["H98–O94"], "bonds_free_to_break_or_stay": ["Hf101–Cl103", "O96–H98"]}, "outcome": "One saddle was found on the path. The path's largest rise is from the surface before the step to the products apart.", "values": [{"quantity": "barrier", "definition": "The energy of the saddle less that of the surface before the step. The path itself starts 0.22 eV above the latter, and no barrier between those two was calculated.", "eV": {"r²SCAN+rVV10": 0.6, "HSE06-D3(BJ)": 0.53, "rev-vdW-DF2": 0.47, "RPBE": 0.24, "ωB97M-V": 0.57}, "agreement": "The slab's 4 methods with dispersion span 0.13 eV, or 22% of r²SCAN+rVV10's value.", "zero_point_term_to_add_eV": {"r²SCAN+rVV10": -0.13}}, {"quantity": "reverse barrier", "definition": "The energy of the saddle less that of the path's end.", "eV": {"r²SCAN+rVV10": 0.09, "HSE06-D3(BJ)": 0.09, "rev-vdW-DF2": 0.08, "RPBE": -0.27, "ωB97M-V": 0.12}, "agreement": "The slab's 4 methods with dispersion span 0.04 eV. RPBE, without dispersion, has the opposite sign to r²SCAN+rVV10.", "zero_point_term_to_add_eV": {"r²SCAN+rVV10": -0.02}}, {"quantity": "largest rise", "definition": "Each method's own largest rise from one state to a later one, between the reactants and the products, among the states that it calculated. In r²SCAN+rVV10 it's from the surface before the step to the products apart.", "eV": {"r²SCAN+rVV10": 0.89, "HSE06-D3(BJ)": 0.78, "rev-vdW-DF2": 0.68, "RPBE": 0.5, "ωB97M-V": 0.84}, "agreement": "The slab's 4 methods with dispersion span 0.21 eV, or 24% of r²SCAN+rVV10's value.", "zero_point_term_to_add_eV": {"r²SCAN+rVV10": -0.17}}, {"quantity": "reaction energy", "definition": "The energy of the products apart less that of the surface before the step. It's negative where the step releases energy. The surface after was relaxed from this path's end, and may not be in its lowest form.", "eV": {"r²SCAN+rVV10": 0.89, "HSE06-D3(BJ)": 0.78, "rev-vdW-DF2": 0.68, "RPBE": 0.14, "ωB97M-V": 0.84}, "agreement": "The slab's 4 methods with dispersion agree on the sign, and span 0.21 eV, or 24% of r²SCAN+rVV10's value. RPBE, without dispersion, has the same sign as r²SCAN+rVV10.", "zero_point_term_to_add_eV": {"r²SCAN+rVV10": -0.17}}, {"quantity": "reaction energy before anything leaves", "definition": "The energy of the path's end less that of the surface before the step.", "eV": {"r²SCAN+rVV10": 0.51, "HSE06-D3(BJ)": 0.44, "rev-vdW-DF2": 0.39, "RPBE": 0.5, "ωB97M-V": 0.45}, "agreement": "The slab's 4 methods with dispersion agree on the sign, and span 0.12 eV, or 24% of r²SCAN+rVV10's value. RPBE, without dispersion, has the same sign as r²SCAN+rVV10.", "zero_point_term_to_add_eV": {"r²SCAN+rVV10": -0.11}}, {"quantity": "desorption energy of what leaves", "definition": "The energy of the products apart less that of the path's end. It includes the surface's relaxation afterwards, and no barrier to it was searched for.", "eV": {"r²SCAN+rVV10": 0.38, "HSE06-D3(BJ)": 0.35, "rev-vdW-DF2": 0.28, "RPBE": -0.36, "ωB97M-V": 0.38}, "agreement": "The slab's 4 methods with dispersion agree on the sign, and span 0.10 eV, or 26% of r²SCAN+rVV10's value. RPBE, without dispersion, has the opposite sign to r²SCAN+rVV10.", "zero_point_term_to_add_eV": {"r²SCAN+rVV10": -0.06}}], "rate_constants": {"about": "log₁₀ of rates in s⁻¹ over one saddle at one site, by harmonic transition-state theory. Each takes its method's energies, and r²SCAN+rVV10's quantum vibrations of the atoms that the zero-point terms cover, with those under 50 cm⁻¹ raised to that. The spread is that of the methods with dispersion. It isn't the whole error, since tunnelling, other paths, anharmonic motion and the other atoms' entropy are left out. None is given where a barrier is too low for the theory, or from a molecule that the method binds by under 3kT. They haven't been checked against measurements, and aren't rates of growth or etching.", "tables": [{"of": "From the surface before the step over the saddle. The products lie above this saddle, so the whole step can be far slower.", "rates": [{"celsius": 100, "log10_per_second": {"r²SCAN+rVV10": 6.9, "HSE06-D3(BJ)": 7.9, "rev-vdW-DF2": 8.6, "RPBE": 11.8, "ωB97M-V": 7.3}, "spread_in_decades": 1.7}, {"celsius": 200, "log10_per_second": {"r²SCAN+rVV10": 8.4, "HSE06-D3(BJ)": 9.2, "rev-vdW-DF2": 9.7, "RPBE": null, "ωB97M-V": 8.7}, "spread_in_decades": 1.3}, {"celsius": 300, "log10_per_second": {"r²SCAN+rVV10": 9.3, "HSE06-D3(BJ)": 10.0, "rev-vdW-DF2": 10.5, "RPBE": null, "ωB97M-V": 9.6}, "spread_in_decades": 1.2}, {"celsius": 400, "log10_per_second": {"r²SCAN+rVV10": 10.0, "HSE06-D3(BJ)": 10.6, "rev-vdW-DF2": 11.0, "RPBE": null, "ωB97M-V": 10.3}, "spread_in_decades": 1.0}]}, {"of": "Backwards from the path's end over the saddle. The molecule can desorb instead, so this doesn't rank gases by how readily they react.", "rates": [{"celsius": 100, "log10_per_second": {"r²SCAN+rVV10": 11.6, "HSE06-D3(BJ)": 11.7, "rev-vdW-DF2": 11.8, "RPBE": null, "ωB97M-V": 11.3}, "spread_in_decades": 0.5}, {"celsius": 200, "log10_per_second": {"r²SCAN+rVV10": 11.9, "HSE06-D3(BJ)": 11.9, "rev-vdW-DF2": 12.0, "RPBE": null, "ωB97M-V": 11.6}, "spread_in_decades": 0.4}, {"celsius": 300, "log10_per_second": {"r²SCAN+rVV10": 12.1, "HSE06-D3(BJ)": 12.1, "rev-vdW-DF2": null, "RPBE": null, "ωB97M-V": 11.9}}, {"celsius": 400, "log10_per_second": {"r²SCAN+rVV10": 12.2, "HSE06-D3(BJ)": 12.2, "rev-vdW-DF2": null, "RPBE": null, "ωB97M-V": 12.0}}]}]}, "notes": ["Where two minima follow each other on the path, the saddle between them wasn't located. They can differ in conformation or in bonding.", "A separate search over sites and conformers found no product of this equation alone that lies more than 0.05 eV below this path's."], "states": {"about": "All of these are r²SCAN+rVV10's, unless a key names another method. An atom's number is its place in the cell, and a bonded neighbour is any atom within about 1.3 times the sum of the covalent radii, which at a saddle can be a mere contact. Energies count from the surface before the step, with any arriving gas far away. An imaginary wavenumber is from DFT's curvature along a direction that the optimiser's model gave, so its size is a lower limit. Stiff vibrations are the harmonic ones above 1300 cm⁻¹, of the atoms around the reacting bonds alone. A slab's gap and edges are those of the whole thin slab at its k-points, surface states and underside included, so they aren't the material's own. Where a molecule has no bound empty level, its LUMO is a state of its box. The dipole is the whole cell's, and is positive where its positive end is on top.", "in_order": [{"state": "the surface before the step", "is": "a minimum", "energy_eV": 0.0, "lengths_Å": {"H95–Cl103": 4.05, "O94–H95": 0.97, "H98–O94": 3.22, "Hf101–Cl103": 2.39, "O96–H98": 0.98}, "stiff_vibrations_per_cm": [3496, 3559], "bonded_neighbours_Å": {"O94": "H95 0.97, Si72 1.59", "H95": "O94 0.97", "O96": "H98 0.98, Si72 1.67, Hf101 2.21", "H98": "O96 0.98", "Hf101": "O97 1.96, O96 2.21, Cl102 2.31, Cl104 2.35, Cl103 2.39", "Cl103": "Hf101 2.39"}, "bader_charges_e": {"O94": -1.49, "H95": 0.66, "O96": -1.45, "H98": 0.65, "Hf101": 2.55, "Cl103": -0.67}, "gap_eV": {"r²SCAN+rVV10": 5.75, "HSE06-D3(BJ)": 6.72}, "band_edges_from_the_vacuum_eV": {"r²SCAN+rVV10": {"highest_filled": -8.38, "lowest_empty": -2.64}, "HSE06-D3(BJ)": {"highest_filled": -9.02, "lowest_empty": -2.3}}, "dipole_e_Å": -0.95}, {"state": "the path's start", "is": "a minimum", "energy_eV": 0.22, "lengths_Å": {"H95–Cl103": 1.77, "O94–H95": 1.06, "H98–O94": 1.02, "Hf101–Cl103": 2.57, "O96–H98": 3.55}}, {"state": "intermediate 1", "is": "a minimum", "energy_eV": 0.22, "lengths_Å": {"H95–Cl103": 1.77, "O94–H95": 1.06, "H98–O94": 1.02, "Hf101–Cl103": 2.57, "O96–H98": 3.55}}, {"state": "the saddle", "is": "a saddle", "energy_eV": 0.6, "lengths_Å": {"H95–Cl103": 1.29, "O94–H95": 2.32, "H98–O94": 0.97, "Hf101–Cl103": 3.13, "O96–H98": 3.21}, "angles_deg": {"O94–H95–Cl103": 159, "Hf101–Cl103–H95": 90}, "imaginary_wavenumber_per_cm": 47, "stiff_vibrations_per_cm": [2794, 3625], "bonded_neighbours_Å": {"O94": "H98 0.97, Si72 1.61", "H95": "Cl103 1.29", "O96": "Si72 1.61, Hf101 1.90", "H98": "O94 0.97", "Hf101": "O96 1.90, O97 1.93, Cl104 2.33, Cl102 2.35, Cl103 3.13", "Cl103": "H95 1.29, Hf101 3.13"}, "bader_charges_e": {"O94": -1.49, "H95": 0.35, "O96": -1.48, "H98": 0.66, "Hf101": 2.57, "Cl103": -0.33}, "gap_eV": {"r²SCAN+rVV10": 6.31, "HSE06-D3(BJ)": 7.2}, "dipole_e_Å": -0.64}, {"state": "intermediate 2", "is": "a minimum", "energy_eV": 0.56, "lengths_Å": {"H95–Cl103": 1.29, "O94–H95": 3.6, "H98–O94": 0.97, "Hf101–Cl103": 3.09, "O96–H98": 3.02}}, {"state": "the path's end", "is": "a minimum", "energy_eV": 0.51, "lengths_Å": {"H95–Cl103": 1.3, "O94–H95": 5.01, "H98–O94": 0.97, "Hf101–Cl103": 3.06, "O96–H98": 2.99}, "stiff_vibrations_per_cm": [2716, 3629], "bonded_neighbours_Å": {"O94": "H98 0.97, Si72 1.61", "H95": "Cl103 1.30", "O96": "Si72 1.61, Hf101 1.91", "H98": "O94 0.97", "Hf101": "O96 1.91, O97 1.94, Cl104 2.33, Cl102 2.36, Cl103 3.06", "Cl103": "H95 1.30, Hf101 3.06"}, "bader_charges_e": {"O94": -1.49, "H95": 0.36, "O96": -1.48, "H98": 0.65, "Hf101": 2.57, "Cl103": -0.35}, "gap_eV": {"r²SCAN+rVV10": 6.17, "HSE06-D3(BJ)": 7.14}, "dipole_e_Å": -0.61}, {"state": "the surface after the step", "is": "a minimum", "lengths_Å": {"H98–O94": 0.97, "O96–H98": 2.99}, "stiff_vibrations_per_cm": [3603], "bonded_neighbours_Å": {"O94": "H98 0.97, Si72 1.61", "O96": "Si72 1.62, Hf101 1.90", "H98": "O94 0.97", "Hf101": "O96 1.90, O97 1.92, Cl104 2.32, Cl102 2.34"}, "bader_charges_e": {"O94": -1.49, "O96": -1.47, "H98": 0.65, "Hf101": 2.56}, "gap_eV": {"r²SCAN+rVV10": 6.24, "HSE06-D3(BJ)": 7.4}, "band_edges_from_the_vacuum_eV": {"r²SCAN+rVV10": {"highest_filled": -8.37, "lowest_empty": -2.14}, "HSE06-D3(BJ)": {"highest_filled": -9.24, "lowest_empty": -1.84}}, "dipole_e_Å": -0.51}, {"state": "the leaving gas", "is": "a molecule of HCl", "lengths_Å": {"H95–Cl103": 1.28}, "stiff_vibrations_per_cm": [2969], "bonded_neighbours_Å": {"H95": "Cl103 1.28", "Cl103": "H95 1.28"}, "bader_charges_e": {"H95": 0.29, "Cl103": -0.29}, "homo_lumo_gap_eV": {"r²SCAN+rVV10": 7.77, "HSE06-D3(BJ)": 8.29}}]}, "structures": {"about": "Positions in Å of the reacting groups and the atoms that hold them, with the vacuum along +z. The slab is periodic in its plane, so two bonded atoms may be printed a cell apart. The minima and saddles are r²SCAN+rVV10's.", "the path's start": "Si72 8.23 6.47 14.73; O94 7.24 7.76 15.23; H95 6.59 7.50 16.03; O96 7.85 5.33 15.73; O97 7.40 2.72 16.20; H98 7.24 8.76 15.02; Hf101 6.56 4.37 16.89; Cl102 4.42 3.73 16.12; Cl103 5.63 6.73 17.29; Cl104 7.12 4.06 19.13", "the saddle": "Si72 8.39 6.46 14.70; O94 8.26 8.04 15.03; H95 6.54 7.86 16.57; O96 7.38 5.63 15.63; O97 7.14 2.84 16.14; H98 7.63 8.68 14.67; Hf101 6.30 4.48 16.69; Cl102 4.07 4.28 15.97; Cl103 5.43 7.46 17.10; Cl104 6.69 4.57 18.99", "the path's end": "Si72 8.41 6.53 14.68; O94 8.48 8.14 14.78; H95 3.62 6.91 14.87; O96 7.30 5.86 15.63; O97 7.11 2.96 16.06; H98 7.69 8.71 14.81; Hf101 6.01 4.55 16.16; Cl102 4.25 3.96 14.70; Cl103 4.44 7.16 15.84; Cl104 5.39 4.74 18.39"}, "notes_on_the_results": {"doubts": ["The path starts where O96–H98 parted already. No path up to there was converged, so a higher saddle may come first."]}, "run_times": ["search for the lowest product with the learned potential PET-MAD and D3(BJ), 2 runs (104 to 106 atoms): 575 to 768 s each on 16 vCPUs (AMD EPYC).", "first guesses at the step's saddles with the learned potential PET-MAD and D3(BJ), 2 runs (104 to 106 atoms): 344 to 442 s each on 16 vCPUs (AMD EPYC, Intel Xeon).", "relaxations with a learned potential, and not DFT, 2 runs (102 to 104 atoms): 10 to 69 s each on one shared H100.", "checks of the proposed structures with the learned potential PET-MAD and D3(BJ), 3 runs (104 to 106 atoms): 44 to 119 s each on 8 vCPUs (AMD EPYC).", "r²SCAN+rVV10 relaxation in our DFT code, with the learned potential PET-MAD choosing the steps, 11 runs (101 to 104 atoms): 43 to 120 s each on 16 vCPUs (AMD EPYC).", "r²SCAN+rVV10 single point in our DFT code, with a search for lower electronic states, 18 runs (101 to 104 atoms): 40 to 113 s each on 16 vCPUs (AMD EPYC, Intel Xeon).", "r²SCAN+rVV10 relaxation of a molecule in our DFT code, with the learned potential PET-MAD choosing the steps, 2 runs (2 to 5 atoms): 17 to 18 s each on 8 vCPUs (AMD EPYC).", "r²SCAN+rVV10 single point of a molecule in our DFT code, with a search for lower electronic states, 2 runs (2 to 5 atoms): 13 to 31 s each on 8 vCPUs (AMD EPYC).", "search for the step's paths with the learned potential PET-MAD and D3(BJ) (104 atoms): 4,926 s on 16 vCPUs (AMD EPYC).", "searches for saddles and their ends with a learned potential, and not DFT, 3 runs (104 atoms): 12 to 156 s each on one shared H100.", "turning groups about their bonds, with no energies: 2 s on 4 vCPUs (AMD EPYC).", "r²SCAN+rVV10 search for saddles and their ends in our DFT code, with the learned potential PET-MAD choosing the steps (104 atoms): 3,826 s on 16 vCPUs (AMD EPYC).", "rev-vdW-DF2 single point of a molecule in our DFT code, with a search for lower electronic states (2 atoms): 11 s on 8 vCPUs (AMD EPYC).", "RPBE single point of a molecule in our DFT code, with a search for lower electronic states (2 atoms): 10 s on 8 vCPUs (AMD EPYC).", "HSE06-D3(BJ) single point of a molecule in our DFT code, with a search for lower electronic states (2 atoms): 11 s on 8 vCPUs (AMD EPYC).", "ωB97M-V single point of a molecule in our DFT code, with a search for lower electronic states (2 atoms): 42 s on 8 vCPUs (AMD EPYC).", "rev-vdW-DF2 single point in our DFT code, with a search for lower electronic states (104 atoms): 43 s on 16 vCPUs (AMD EPYC).", "RPBE single point in our DFT code, with a search for lower electronic states (104 atoms): 24 s on 16 vCPUs (AMD EPYC).", "HSE06-D3(BJ) single point in our DFT code, with a search for lower electronic states (104 atoms): 12 s on one H200.", "ωB97M-V single point in our DFT code, with a search for lower electronic states (104 atoms): 28 s on one H200.", "rev-vdW-DF2 single points on 3 structures in our DFT code, with a search for lower electronic states (104 atoms): 160 s on 16 vCPUs (AMD EPYC).", "RPBE single points on 3 structures in our DFT code, with a search for lower electronic states (104 atoms): 92 s on 16 vCPUs (AMD EPYC).", "HSE06-D3(BJ) single points on 3 structures in our DFT code, with a search for lower electronic states (104 atoms): 39 s on one H200.", "ωB97M-V single points on 3 structures in our DFT code, with a search for lower electronic states (104 atoms): 73 s on one H200.", "r²SCAN+rVV10 force constants by finite differences in our DFT code, 4 runs (102 to 104 atoms): 451 to 475 s each on 16 vCPUs (AMD EPYC).", "r²SCAN+rVV10 force constants by finite differences in our DFT code (2 atoms): 23 s on 8 vCPUs (AMD EPYC)."]}